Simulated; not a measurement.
{"formula": "SrLa2O4", "space_group": "Fd-3m", "property": "point defect", "of": {"defect": "Sr on La's site"}, "method": {"name": "r²SCAN supercell at one k-point, searched from several starting structures in PBEsol, relaxed in VASP, given its energies by single points in our DFT code, corrected for its size, and set against HSE06's band edges", "program": "VASP 6.6.1 for the supercells' structures, with our DFT code for their energies, our DFT code for the band edges and the permittivity, and pydefect 0.10.1 for the correction", "known_error": "This sort of defect wasn't checked systematically, but donors' levels deeper than 0.1 eV were 0.4 eV from measured ones on average, and anion vacancies' 0.6 eV, and localised holes were up to 0.8 eV too deep; formation energies were 0.5 eV off for Schottky and Frenkel pairs, nearly all in halides, and a like calculation of neutral oxygen vacancies was 0.8 eV off. All those tests but the oxygen vacancies' had VASP's energies for the supercells, and not our DFT code's. The cells weren't relaxed again in our DFT code, which would usually change the energies only slightly. A capture's relaxation and emission peak are more sensitive to that."}, "notes": ["Charges from +1 to −1 were calculated, in a supercell of 56 atoms whose images lie 10.3 Å apart. There, at one mean-value k-point, away from Γ, VASP relaxed nine defect structures with PBEsol, and then, with r²SCAN, the best at each charge that the defect held. A relaxation stops, often at its first step in the second functional, once it is predicted to gain under 4 meV more in the first or 8 meV in the second, and that gain is counted. One that runs out of steps may have up to 50 meV left. The size correction (after Kumagai and Oba) uses a static permittivity of 16.8.", "The remaining notes are on the crystal's structure and ground state.", "The gap in r²SCAN is typically 20 to 30% too narrow, by our tests."], "caution": "Some of these results are doubtful; see the notes after them.", "values": {"host_band_gap_eV": 5.14, "stable_charges": [0, -1], "further_charges_may_be_stable": true, "transition_levels": [{"charges": "0/-1", "above_valence_band_eV": 0.88, "below_conduction_band_eV": 4.27, "kind": "hole localised at the defect"}], "formation_energy_with_fermi_level_at_valence_band_top_eV": {"+1": null, "0": 1.25, "-1": 2.12}, "formation_energy_with_fermi_level_in_mid_gap_eV": -0.45, "growth_for_these_energies": {"favours_the_defect": "most", "chemical_potentials_from_elements_at_0_K_eV": {"Sr": -4.85, "La": -7.56}, "in_equilibrium_with": ["the phases into which the crystal would decompose, in its place", "O₂ gas at 1000 K and 1 bar", "solid La₂O₃ from the Materials Project", "solid SrO from the Materials Project"]}, "opposite_growth": {"chemical_potentials_from_elements_at_0_K_eV": {"Sr": 0.0, "La": -0.28}, "in_equilibrium_with": ["the phases into which the crystal would decompose, in its place", "elemental Sr", "solid La₂O₃ from the Materials Project", "solid SrO from the Materials Project"], "adds_to_formation_energy_eV": 2.43}, "unpaired_electrons": {"0": 1, "-1": 0}, "capture_of_a_carrier": {"charge_before": 0, "captures": "electron", "zero_phonon_line_eV": 4.27, "relaxation_energy_eV": 0.86, "mean_phonon_energy_meV": 41, "huang_rhys_factor": 20.7, "classical_barrier_to_nonradiative_capture_eV": 3.4, "emission_peak_if_radiative_eV": 3.41, "emission_width_at_300_K_eV": 0.54}}, "structure": {"origin_choice": 2, "cell": {"a": 10.321}, "sites": [["Sr", "8a", 0.125, 0.125, 0.125], ["La", "16d", 0.5, 0.5, 0.5], ["O", "32e", 0.264, 0.264, 0.264]], "relaxed_in": "r²SCAN", "starting_structure": "a calculated one from the Materials Project"}, "ground_state": {"method": "r²SCAN", "program": "our DFT code", "energy_above_hull_meV_per_atom": 72, "magnetic_order": "none"}, "notes_on_the_results": {"notes": ["Aligned by the mean electrostatic potential, HSE06's valence-band top lies 0.67 eV below r²SCAN's, and its conduction-band bottom 0.19 eV above r²SCAN's, whose gap is 4.28 eV with the supercell's settings. Unless it is said below, a deep level stays put while those edges move, so its depth changes by that edge's shift.", "The formation energies and levels are from single points in our DFT code with r²SCAN, at the same k-point, on the structures that VASP relaxed: the perfect cell's and the defect's at charges of +1 and −1, and also as the trapped hole distorts it. The elements' energies are our DFT code's too, as the chemical potentials are. The structures, the spins, the orbitals that decide which states count and the relaxation that follows a capture are VASP's. So are r²SCAN's own gap and band edges above, and the energy by which the perfect crystal traps a carrier, which therefore compares only roughly with the energies here.", "At the level (0/−1) the hole is localised on a single O (one with 2 La and 2 Sr neighbours). Its energy is taken from the orbital that it empties, in the distorted cell with that orbital filled, since r²SCAN would spread it out, and moves with the valence-band top from r²SCAN to HSE06. It isn't known whether the defect can turn positive, since no starting structure put a second hole into the first one's distortion.", "At a charge of −1, it has 6 O at 2.55 Å, where La had 6 O at 2.44 Å. At a charge of 0 the defect has the localised hole. 64% of its orbital is on one O, with 15% on another O and 10% on one La, up to 4.7 Å away. The first O's 2 bonds to La, of 2.40 Å, lengthen by between 0.02 and 0.23 Å, and its 2 bonds to Sr, of 2.45 to 2.55 Å, lengthen by 0.09 Å.", "At a charge of +1 it or the atoms near it can rearrange, but the best such structure that was found didn't come out stable: it has 6 O at 2.37 to 2.65 Å, where La had 6 O at 2.44 Å, and lies 0.5 Å off the site, and 2 O atoms have moved 0.8 to 0.9 Å off their sites, and two O have formed a bond of 1.54 Å.", "These energies put the crystal 72 meV per atom above its competing phases of other formulas, so it is taken as level with them, which narrows the chemical potentials' range or fixes them.", "At a charge of 0 the defect can capture an electron from the conduction-band bottom, which frees 4.27 eV. The atoms then move, by 3.0 amu^½ Å in mass-weighted distance, and give 0.86 eV to phonons, so the emission peaks at 3.41 eV. Of that relaxation, 0.37 eV is the correction for the cell's size, mostly for the ions' polarisation beyond it. The motion and its forces are only those within the cell. By the forces that set off that motion, the phonons' mean energy is 41 meV, and so the Huang–Rhys factor is 21. That makes the band 0.44 eV wide at half its height in the cold, and 0.54 eV at 300 K. The two states' parabolas cross 3.4 eV up, which is the classical barrier to capture without light. Any error in HSE06's gap passes into these energies. Stiff modes rule the phonons' mean energy, so the Huang–Rhys factor is a lower bound. In our tests in GaN, this method's emission peaks were 0.15 to 0.9 eV too low.", "Much of the conduction-band bottom lies on La, whose 4f levels r²SCAN misplaces, so the defect's levels are less sure than usual.", "By this method a hole also traps itself in the perfect crystal, by 0.55 eV, so no more than the rest of its depth binds it to the defect.", "O₂ is taken as no richer than at 1000 K and 1 bar, and all else is at 0 K. With the Fermi level less than 3.02 eV below the conduction-band bottom its energy is below zero, so it would form until it had pushed the Fermi level back. No growth is in equilibrium with so unstable a crystal. Its own atoms' chemical potentials are on average 0.07 eV higher than those that are used, and one element's may be many times that, which would shift the formation energies, but not the levels.", "Only the nearest neighbours are listed, so longer bonds may be left out. HSE06 often makes so wide a gap too narrow, by a few tenths of an eV or, in the widest, by over 2 eV, so levels may lie further from one edge or both than is given, and one just inside the true gap may be missed. The edges' error also passes into the formation energies of charged states, and of those with a shallow or localised carrier.", "With two or more holes, this defect may have a lower structure than the search found, since two O atoms can then bond, and not every pair was tried. So the values that this is likeliest to change aren't given, and the others are for the structures that were found.", "The remaining notes are on the crystal's structure and ground state.", "Another structure of this formula, one from the Materials Project in space group Pnma, lies 30 meV per atom below the crystal."]}, "run_times": {"this_property": ["Our DFT code, r²SCAN single point (14 atoms, 4×4×4 k-mesh): 8 s on 4 vCPUs (AMD EPYC).", "Our DFT code, HSE06 single point with band energies (14 atoms, 3×3×3 k-mesh, bands at 2 k-points): 36 s on 16 vCPUs (AMD EPYC).", "Our DFT code, r²SCAN single point with band energies (14 atoms, 4×4×4 k-mesh, bands at 4 k-points): 10 s on 4 vCPUs (AMD EPYC).", "Our DFT code, r²SCAN DFPT Γ-point phonons, permittivity and Born charges with their ground state (14 atoms, 4×4×4 k-mesh, further k-points of its own for the field's response): 31 s on 16 vCPUs (AMD EPYC).", "pydefect, finite-size charge corrections, 12 runs: 2 to 4 s each on 4 vCPUs (AMD EPYC), summing to 32 s.", "Our DFT code, r²SCAN single point, 4 runs (56 atoms, 1 k-point): from 24 s (charged cell) to 27 s on 4 vCPUs (Intel Xeon), summing to 99 s.", "Our DFT code, r²SCAN single point with band energies (14 atoms, 4×4×4 k-mesh, bands at 14 k-points): 11 s on 4 vCPUs (Intel Xeon).", "Its runs, timed or not, include those on the perfect crystal, and any on an element, but not those behind its hull of competing phases."]}}